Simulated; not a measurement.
{"formula": "AuZnSb2", "space_group": "Cm", "property": "plasma frequency and Fermi velocity", "method": {"name": "r²SCAN", "program": "The DFT code and BoltzTraP2 26.3.1", "known_error": "In our tests on 28 metals, its plasma frequencies missed the measured ones by 13% in the median and were mostly too high, most of all in the magnets Fe and FeSn, at 1.7 and 2.6 times the measured."}, "notes": ["BoltzTraP2 interpolated the bands from 1675 irreducible k-points. The sums over the Fermi surface are at 300 K, without spin–orbit coupling. The plasma frequency is Drude's, unscreened. All electrons are taken to have one mean free path λ, which isn't calculated. Correlations that make electrons heavier are left out."], "structure": {"cell": {"a": 8.111, "b": 3.959, "c": 6.284, "beta": 112.01}, "sites": [["Au", "2a", 0, 0, 0], ["Zn", "2a", 0.2362, 0, 0.8128], ["Sb", "2a", 0.4544, 0, 0.5937], ["Sb", "2a", 0.7714, 0, 0.2234]], "relaxed_in": "r²SCAN", "starting_structure": "a calculated one from the Alexandria database"}, "values": {"plasma_frequency_eV": 5.31, "rms_fermi_velocity_1e5_m_per_s": 8.35, "resistivity_times_mean_free_path_1e-16_ohm_m2": 16.2, "lowest_plasma_frequency_eV": 3.77, "highest_plasma_frequency_eV": 6.72, "resistivity_times_mean_free_path_along_best_axis_1e-16_ohm_m2": 10.8, "resistivity_times_mean_free_path_along_worst_axis_1e-16_ohm_m2": 26.5}, "ground_state": {"method": "r²SCAN", "program": "dft", "energy_above_hull_meV_per_atom": 116, "magnetic_order": "none"}, "notes_on_the_results": {"notes": ["The plasma frequency is 6.72 eV along b, 5.01 at 13° from the normal to the ab plane and 3.77 at 13° from a, with a root mean square of 5.31. On their own k-mesh, these sums have 0.36 states per eV and atom at the Fermi level.", "The resistivity times λ is 10.8 × 10⁻¹⁶ Ω m² along b, 18.3 at 19° from the normal to the ab plane and 26.5 at 19° from a, with a harmonic mean of 16.2."]}, "run_times": {"this_property": ["r²SCAN single point with band energies, 3 runs (4 atoms, 480 k-points): from 31 s (bands at 224 k-points) to 37 s (bands at 320 k-points) on 4 vCPUs (Intel Xeon), summing to 1.7 min.", "r²SCAN single point with band energies, 2 runs (4 atoms, 480 k-points): 10 s (bands at 614 k-points) and 29 s (bands at 1,675 k-points) on 16 vCPUs (Intel Xeon).", "BoltzTraP2, band interpolation and Boltzmann transport, 3 runs (4 atoms, 4 bands): from 11 s (224 irreducible k-points) to 23 s (1,675 irreducible k-points) on 4 vCPUs (AMD EPYC), summing to 46 s.", "Together these used 20 vCPU-minutes."]}}